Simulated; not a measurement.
{"formula": "Ca2MnSb2", "space_group": "Cmc2_1", "property": "effective masses", "method": {"name": "r²SCAN+rVV10 without spin–orbit coupling or phonons, as the bare bands' conductivity masses, averaged over each edge's carriers at 300 K", "program": "The DFT code and BoltzTraP2 26.3.1", "known_error": "We have no test on magnets, whose masses depend strongly on the functional."}, "notes": ["A carrier's mass is the harmonic mean over directions.", "The distance to the next band is the least at one k-point, among the states within 0.1 eV of the edge.", "Spin–orbit coupling on its heavy atoms can change the masses markedly.", "The moments are held in their order, which a real crystal may have lost at 300 K. Another order, even of nearly the same energy, can halve or double a heavy mass.", "The remaining notes are on the crystal's structure and ground state.", "Without a U, the gap in r²SCAN+rVV10 of a compound with moments on an open d shell can be several times too narrow.", "With spin–orbit coupling a gap in r²SCAN+rVV10 is usually too narrow, so it needn't be nearer the real one than the gap without.", "r²SCAN+rVV10 can choose the wrong magnetic order, or give one to a crystal that really has none."], "caution": "The crystal's structure or ground state is in some doubt; see the notes after the results.", "structure": {"cell": {"a": 4.572, "b": 16.886, "c": 7.425}, "sites": [["Ca", "4a", 0, 0.0237, 0], ["Ca", "4a", 0, 0.2026, 0.3206], ["Mn", "4a", 0, 0.4063, 0.1561], ["Sb", "4a", 0, 0.1707, 0.7494], ["Sb", "4a", 0, 0.434, 0.7833]], "relaxed_in": "r²SCAN+rVV10", "starting_structure": "a calculated one from the Alexandria database"}, "values": {"electron_mass_mₑ": 0.44, "electron_masses_by_direction_mₑ": {"along a": 0.22, "along b": 0.81, "along c": 0.95}, "electron_density_of_states_mass_mₑ": 0.53, "effective_density_of_conduction_states_at_300_K_per_cm3": 9.7e+18, "distance_to_the_next_conduction_band_of_its_spin_eV": 0.41, "hole_mass_mₑ": 0.87, "hole_masses_by_direction_mₑ": {"along c": 0.48, "along b": 1.2, "along a": 2.0}, "hole_density_of_states_mass_mₑ": 1.4, "effective_density_of_valence_states_at_300_K_per_cm3": 4.1e+19, "distance_to_the_next_valence_band_of_its_spin_eV": 0.01}, "ground_state": {"method": "r²SCAN+rVV10", "program": "dft", "energy_above_hull_meV_per_atom": 13, "magnetic_order": "antiferromagnetic"}, "notes_on_the_results": {"notes": ["The magnetic cell is twice as large as the crystal's primitive cell. That folds the bands, so the next band can be the same one, brought from another wavevector.", "The remaining notes are on the crystal's structure and ground state.", "The crystal lies 13 meV per atom above another structure of this formula, one from our own calculations in space group Ibam."]}, "run_times": {"this_property": ["r²SCAN+rVV10 single point with band energies, 7 runs (20 atoms, 72 k-points, spin-polarised): from 23 s (bands at 1 k-point) to 5.8 min (bands at 320 k-points) on 16 vCPUs, summing to 23 min.", "BoltzTraP2, band interpolation and Boltzmann transport (20 atoms, 12 bands, 726 irreducible k-points): 15 s on 4 vCPUs (AMD EPYC).", "Together these used 6.2 vCPU-hours."]}}